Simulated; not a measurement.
{"formula": "La3Ga4Cl", "space_group": "I4/mcm", "property": "electric field gradients and quadrupole couplings", "method": {"name": "r²SCAN", "program": "dft", "known_error": "In our tests on 74 crystals, 83 quadrupole couplings of various elements lay typically 10% from the measured ones, and within 25% four times in five, though small ones can be far off."}, "notes": ["The gradients are for atoms at rest. Vzz is the tensor's principal value of largest size. A coupling is the size of eQVzz/h, for the isotope's tabulated quadrupole moment Q (Stone, IAEA, INDC(NDS)-0833, 2021). A site's number counts its element's sites in the structure's order."], "caution": "Some of these results are doubtful; see the notes after them.", "structure": {"cell": {"a": 8.197, "c": 11.419}, "sites": [["La", "4a", 0, 0, 0.25], ["La", "8h", 0.1606, 0.6606, 0], ["Ga", "16l", 0.1427, 0.6427, 0.2998], ["Cl", "4c", 0, 0, 0]], "relaxed_in": "r²SCAN", "starting_structure": "a measured one from the Crystallography Open Database"}, "values": {"sites": {"La1": {"Vzz_1e21_V_per_m2": 10.1, "asymmetry": 0.0, "isotope": "139La", "quadrupole_coupling_size_MHz": 50.5, "highest_NQR_line_MHz": 10.8}, "La2": {"Vzz_1e21_V_per_m2": -10.4, "asymmetry": 0.89, "isotope": "139La", "quadrupole_coupling_size_MHz": 51.9, "highest_NQR_line_MHz": 10.2}, "Ga": {"Vzz_1e21_V_per_m2": 4.11, "asymmetry": 0.28, "isotope": "69Ga", "quadrupole_coupling_size_MHz": 17.0, "highest_NQR_line_MHz": 8.61}, "Cl": {"Vzz_1e21_V_per_m2": -1.57, "asymmetry": 0.0, "Vzz_axis": "along c (towards a neighbouring La)", "isotope": "35Cl", "quadrupole_coupling_size_MHz": 3.1, "highest_NQR_line_MHz": 1.55}}}, "ground_state": {"method": "r²SCAN", "program": "dft", "energy_above_hull_meV_per_atom": 0, "magnetic_order": "none"}, "notes_on_the_results": {"notes": ["By Löwdin's projections, Cl's p orbital along the axis of Vzz holds 1.75 electrons, and the two across it 1.76 each on average. These counts move charge from anions to cations, so they compare only between sites with like neighbours, and to about 0.03 electron. In our tests an imbalance of under 0.2 electron followed the gradient poorly.", "At La1, La2 and Ga, a coarser mesh of k-points may change the gradient by up to a quarter, or by 0.04 × 10²¹ V/m² where it is small.", "Where the asymmetry is near 1, Vzz's sign and axis say little."]}, "run_times": {"this_property": ["r²SCAN single point with electric field gradients (16 atoms, 8×8×8 k-mesh): 16 s on 16 vCPUs (AMD EPYC).", "r²SCAN single point with electric field gradients (16 atoms, 6×6×6 k-mesh): 33 s on 4 vCPUs (AMD EPYC).", "r²SCAN single point (16 atoms, 6×6×6 k-mesh): 39 s on 4 vCPUs (AMD EPYC).", "Together these used 9.1 vCPU-minutes."]}}